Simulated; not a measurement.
{"formula": "MgSe2O5", "space_group": "Pbcn", "property": "point defect", "of": {"defect": "Cu on Mg's site"}, "method": {"name": "HSE06 supercell at one k-point, with the atoms held where r²SCAN left them after a search in PBEsol, and corrected for its size", "program": "VASP 6.6.1, with our DFT code for the band gap and the permittivities, and pydefect 0.10.1 for the correction", "known_error": "Only two deep acceptors' levels were checked, which were 0.06 and 0.13 eV deeper than measured."}, "notes": ["Charges from +1 to −3 were calculated, in a supercell of 128 atoms whose images lie 12.4 Å apart. There, at one mean-value k-point, away from Γ, VASP relaxed 19 defect structures with PBEsol, and then, with r²SCAN, the best at each charge that the defect held. A relaxation stops, often at its first step in the second functional, once it is predicted to gain under 4 meV more in the first or 8 meV in the second, and that gain is counted. One that runs out of steps may have up to 50 meV left. The size correction (after Kumagai and Oba) uses a static permittivity of 6.8 to 11.4 by axis.", "VASP then ran HSE06 on five of the defect's structures and on the perfect cell, with the atoms held. Those are the states that were stable in r²SCAN or might become so, with any other spin that lay lowest in PBEsol but that neither of the two could hold, and the hybrid hasn't tested any other charge. The valence-band top is the perfect cell's highest level, moved by r²SCAN's step from its k-point to the true top, and the gap of 4.4 eV is HSE06's by our DFT code.", "Where Cu has a partly filled d or f shell, its levels are less sure, since its structures and spins come from semilocal functionals, and a hybrid too can misplace such a shell.", "Only the nearest neighbours are listed, so longer bonds may be left out.", "The remaining notes are on the crystal's structure and ground state.", "The gap in r²SCAN is typically 20 to 30% too narrow, by our tests."], "caution": "Some of these results are doubtful; see the notes after them.", "values": {"host_band_gap_eV": 4.4, "stable_charges": null, "transition_levels": [{"charges": "0/-1", "above_valence_band_eV": 3.01, "below_conduction_band_eV": 1.39}, {"charges": "-1/-3", "above_valence_band_eV": null, "below_conduction_band_eV": null}]}, "structure": {"cell": {"a": 6.825, "b": 10.39, "c": 6.044}, "sites": [["Mg", "4c", 0, 0.0601, 0.25], ["Se", "8d", 0.1329, 0.3456, 0.0304], ["O", "4c", 0, 0.4315, 0.25], ["O", "8d", 0.1576, 0.0679, 0.5477], ["O", "8d", 0.1912, 0.2086, 0.1572]], "relaxed_in": "r²SCAN", "starting_structure": "a calculated one from the Materials Project"}, "ground_state": {"method": "r²SCAN", "program": "our DFT code", "energy_above_hull_meV_per_atom": 0, "magnetic_order": "none"}, "notes_on_the_results": {"notes": ["The study in r²SCAN has these doubts. At a charge of −3, but for the move of the conduction-band bottom to HSE06's, electrons are bound hardly more deeply than in the perfect crystal, if at all, and may lie on the host. So that charge isn't counted. Whether a charge more negative than −1 is stable isn't known, since that turns on an energy that this method can't give. The hybrid ran only on its structures, so a level beside a charge of −3 isn't settled here either.", "As the Fermi level rises through the gap, the defect's charge seems to go from 0 to −1, then −3. (0/−1) lies 3.01 eV above the valence-band top and 1.39 eV below the conduction-band bottom. (−1/−3) isn't settled, and came out 3.76 eV above the valence-band top and 0.63 eV below the conduction-band bottom. It takes more than one electron at once (negative U), and there the charge −2 lies 0.31 eV higher. No positive state was found to be stable in the gap (though the crossing (+1/0) lies only 0.02 eV inside the valence band).", "Counting from the valence-band top, the study from r²SCAN's energies, in the same gap, has (+1/0) at 0.66 eV; (0/−1) at 2.71 eV; (−1/−3) at 3.69 eV. Not all of that study's levels are settled.", "At a charge of −1, it has 6 O at 2.11 to 2.25 Å, where Mg had 6 O at 2.10 Å. At a charge of 0, with one unpaired electron and 81% of the atoms' spin on one Cu, it has 6 O at 1.98 to 2.17 Å, where Mg had 6 O at 2.10 Å. At a charge of −3, it has 6 O at 2.09 to 2.34 Å, where Mg had 6 O at 2.10 Å, and one O atom has moved 1.2 Å off its site.", "HSE06 often makes so wide a gap too narrow, by a few tenths of an eV or, in the widest, by over 2 eV, so levels may lie further from one edge or both than is given, and one just inside the true gap may be missed."]}, "run_times": {"this_property": ["Our DFT code, r²SCAN single point (32 atoms, 24 k-points): 16 s on 4 vCPUs (AMD EPYC).", "Our DFT code, HSE06 single point with band energies (32 atoms, 18 k-points, bands at 1 k-point): 92 s on 16 vCPUs (AMD EPYC).", "Our DFT code, r²SCAN single point with band energies (32 atoms, 75 k-points, bands at 4 k-points): 11 s on 16 vCPUs (AMD EPYC).", "Our DFT code, r²SCAN DFPT Γ-point phonons, permittivity and Born charges with their ground state (32 atoms, 24 k-points, further k-points of its own for the field's response): 2.1 min on 16 vCPUs (AMD EPYC).", "pydefect, finite-size charge corrections, 25 runs: 2 to 3 s each on 4 vCPUs, summing to 67 s.", "Its runs, timed or not, include those on the perfect crystal, and the semilocal search for the defect's structures."]}}